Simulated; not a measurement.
{"formula": "Ca2RuP4", "space_group": "P2_1/c", "property": "electric field gradients and quadrupole couplings", "method": {"name": "r²SCAN", "program": "dft", "known_error": "In our tests on 74 crystals, 83 quadrupole couplings of various elements lay typically 10% from the measured ones, and within 25% four times in five, though small ones can be far off."}, "notes": ["The gradients are for atoms at rest. Vzz is the tensor's principal value of largest size. A coupling is the size of eQVzz/h, for the isotope's tabulated quadrupole moment Q (Stone, IAEA, INDC(NDS)-0833, 2021). A site's number counts its element's sites in the structure's order."], "caution": "Some of these results are doubtful; see the notes after them.", "structure": {"cell": {"a": 7.577, "b": 5.975, "c": 5.977, "beta": 91.72}, "sites": [["Ca", "4e", 0.3266, 0.0057, 0.7306], ["Ru", "2a", 0, 0, 0], ["P", "4e", 0.0394, 0.634, 0.8693], ["P", "4e", 0.2868, 0.5049, 0.7314]], "relaxed_in": "r²SCAN", "starting_structure": "a calculated one from the Alexandria database"}, "values": {"sites": {"Ca": {"Vzz_1e21_V_per_m2": 1.61, "asymmetry": 0.72, "Vzz_axis": "at 49° to its shortest bond (to P)", "isotope": "43Ca", "quadrupole_coupling_size_MHz": 1.59, "highest_NQR_line_MHz": 0.322}, "Ru": {"Vzz_1e21_V_per_m2": 12.2, "asymmetry": 0.15, "isotope": "101Ru", "quadrupole_coupling_size_MHz": 136, "highest_NQR_line_MHz": 40.5}, "P1": {"Vzz_1e21_V_per_m2": -8.14, "asymmetry": 0.68}, "P2": {"Vzz_1e21_V_per_m2": -8.08, "asymmetry": 0.81}}}, "ground_state": {"method": "r²SCAN", "program": "dft", "energy_above_hull_meV_per_atom": 67, "magnetic_order": "none"}, "notes_on_the_results": {"notes": ["Where the asymmetry is near 1, Vzz's sign and axis say little.", "The remaining notes are on the crystal's structure and ground state.", "In r²SCAN, a gap as narrow as this crystal's is often half the real one, or less."]}, "run_times": {"this_property": ["r²SCAN single point with electric field gradients (14 atoms, 150 k-points): 20 s on 4 vCPUs (AMD EPYC)."]}}